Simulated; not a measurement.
{"formula": "CaMg6Zr", "space_group": "P4/mmm", "property": "electric field gradients and quadrupole couplings", "method": {"name": "r²SCAN", "program": "dft", "known_error": "In our tests on 74 crystals, none a known magnet or with a U, 83 quadrupole couplings lay typically 10% from the measured ones, but small ones can be far off, and in four salts with nearly degenerate d orbitals Fe's Mössbauer splittings were mostly 1.6 to 3 times too large."}, "notes": ["The gradients are for atoms at rest. Vzz is the tensor's principal value of largest size. A coupling is the size of eQVzz/h, for the isotope's tabulated quadrupole moment Q (Stone, IAEA, INDC(NDS)-0833, 2021). A site's number counts its element's sites in the structure's order.", "The gradients are those of the magnetic state, whose order, uneven filling of the orbitals or slight distortion can give a site a gradient or an asymmetry that the structure's symmetry forbids. Where it makes a site's atoms differ, the largest is given. An NQR line leaves out the hyperfine field of that order, which would split it.", "The remaining notes are on the crystal's structure and ground state.", "r²SCAN can give a metal moments that are too large, or that the real one lacks, and can choose the wrong order."], "caution": "Some of these results are doubtful; see the notes after them.", "structure": {"cell": {"a": 6.497, "c": 4.608}, "sites": [["Ca", "1a", 0, 0, 0], ["Mg", "2f", 0, 0.5, 0], ["Mg", "4k", 0.2629, 0.2629, 0.5], ["Zr", "1c", 0.5, 0.5, 0]], "relaxed_in": "r²SCAN", "starting_structure": "a calculated one from the Alexandria database"}, "values": {"sites": {"Ca": {"Vzz_1e21_V_per_m2": -0.65, "asymmetry": 0.0, "isotope": "43Ca", "quadrupole_coupling_size_MHz": 0.643, "highest_NQR_line_MHz": 0.138}, "Mg1": {"Vzz_1e21_V_per_m2": -1.65, "asymmetry": 0.23, "Vzz_axis": "at right angles to c (towards a neighbouring Zr)", "isotope": "25Mg", "quadrupole_coupling_size_MHz": 7.93, "highest_NQR_line_MHz": 2.35}, "Mg2": {"Vzz_1e21_V_per_m2": 0.93, "asymmetry": 0.42, "Vzz_axis": "at right angles to c", "isotope": "25Mg", "quadrupole_coupling_size_MHz": 4.48, "highest_NQR_line_MHz": 1.3}, "Zr": {"Vzz_1e21_V_per_m2": 1.7, "asymmetry": 0.0, "isotope": "91Zr", "quadrupole_coupling_size_MHz": 7.25, "highest_NQR_line_MHz": 2.17}}}, "ground_state": {"method": "r²SCAN", "program": "dft", "energy_above_hull_meV_per_atom": 66, "magnetic_order": "antiferromagnetic"}, "notes_on_the_results": {"notes": ["At Ca and Zr, a coarser mesh of k-points may change the gradient by up to a quarter, or by 0.04 × 10²¹ V/m² where it is small.", "The remaining notes are on the crystal's structure and ground state.", "Learned potentials relaxed some other structures of this formula and put them higher, and DFT didn't calculate them, so one may still be lower."]}, "run_times": {"this_property": ["r²SCAN single point with electric field gradients, 2 runs (16 atoms, spin-polarised): 26 s (490 k-points) and 26 s (256 k-points) on 16 vCPUs (AMD EPYC)."]}}